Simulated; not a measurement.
{"formula": "YTeO3(NO3)", "space_group": "Cmce", "property": "refractive index and optical absorption", "method": {"name": "r²SCAN+rVV10 by independent particles, moved to HSE06's gap, without excitons, local fields, phonons or spin–orbit coupling", "program": "dft", "known_error": "In our tests on 54 crystals with direct gaps over 1.2 eV, it missed the refractive index measured below the gap by 3% on average, while Abbe numbers were about a quarter too high, and absorption near the edge was often only half the measured."}, "notes": ["Local fields would lower the index and the absorption most for light polarised perpendicular to its layers. In our tests on four layered semiconductors, that index less the one within the layers was 0.2 to 0.6 too high, so a large birefringence may be half the real one, and a small one many times too small or of the wrong sign. If p, d or f levels of Te form a band edge, spin–orbit coupling mixes them, which can brighten a weak or forbidden transition, though not one that parity forbids, and can shrink the spread between polarisations.", "Coordinates of k are in the reciprocal axes of the conventional cell.", "The remaining notes are on the crystal's structure and ground state.", "The gap in r²SCAN+rVV10 is typically 20 to 30% too narrow, by our tests."], "values": {"refractive_index_at_long_wavelengths": 1.84, "electronic_permittivity": 3.38, "refractive_index_at_589_nm": 1.88, "refractive_index_at_589_nm_by_polarisation": {"along a": 1.83, "along b": 1.86, "along c": 1.93}, "birefringence_at_long_wavelengths": 0.095, "birefringence_at_589_nm": 0.103, "abbe_number": 32, "onset_of_direct_absorption_at_1_per_μm_eV": 4.4, "onset_above_band_gap_eV": 0.19, "onset_of_direct_absorption_at_10_per_μm_eV": 4.48, "direct_absorption_at_589_nm_per_μm": 0, "efficiency_of_an_ideal_solar_cell_0.5_μm_thick_by_direct_absorption_percent": 0.0}, "structure": {"cell": {"a": 7.671, "b": 15.312, "c": 8.726}, "sites": [["Y", "8f", 0, 0.227, 0.0066], ["N", "8f", 0, 0.1015, 0.2616], ["Te", "8e", 0.25, 0.3952, 0.25], ["O", "8f", 0, 0.053, 0.3714], ["O", "8f", 0, 0.0761, 0.1249], ["O", "8f", 0, 0.1335, 0.8044], ["O", "8f", 0, 0.1859, 0.2783], ["O", "16g", 0.219, 0.1817, 0.5819]], "relaxed_in": "r²SCAN+rVV10", "starting_structure": "a calculated one from the Open Quantum Materials Database"}, "ground_state": {"method": "r²SCAN+rVV10", "program": "dft", "energy_above_hull_meV_per_atom": 20, "magnetic_order": "none"}, "notes_on_the_results": {"notes": ["Every transition is moved up by 1.07 eV, which makes the least direct gap 4.21 eV, as in HSE06. That is also its band gap.", "The transition across r²SCAN+rVV10's least direct gap, at the zone-boundary point k = (0, 1, 0), is forbidden or nearly so: its Kane energy 2|p|²/m is under 0.01 eV. The first transition at that point whose mean Kane energy is 1 eV or more lies 2.09 eV higher.", "Some polarisation reaches 1 per μm at 4.31 eV, and at 4.46 eV all of them do, a spread of 0.15 eV. By axis, it is first reached at 4.31 eV along a, 4.39 eV along b and 4.46 eV along c.", "Up to 11 eV, the mean ε₂, smoothed by 0.1 eV, has peaks of 1.1 at 4.6 eV, 6.9 at 7.1 eV and 3.3 at 9.0 eV.", "The onsets share the error of HSE06's gap. In our tests on crystals other than halides to which it gave 4 to 6 eV, HSE06 missed 14 measured band gaps by 0.4 eV on average, nearly always too narrow, and 28 edges of absorption by as much, either way."]}, "run_times": {"this_property": ["HSE06 single point with band energies (36 atoms, 3×3×3 k-mesh, bands at 5 k-points): 69 s on 16 vCPUs (Intel Xeon).", "r²SCAN+rVV10 single point with independent-particle optics (36 atoms, 36 k-points, 265 bands, k·p interpolation between the k-points): 53 s on 16 vCPUs (AMD EPYC).", "r²SCAN+rVV10 single point with independent-particle optics (36 atoms, 36 k-points, 1 k-point for the optics, 77 empty bands): 25 s on 16 vCPUs (AMD EPYC).", "Together these used 39 vCPU-minutes."]}}